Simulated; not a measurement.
{"formula": "Nb2MoO8", "space_group": "P1", "property": "a calculation that gave no result", "of": {"calculation": "band gap's change with temperature"}, "method": {"name": "the non-adiabatic theory of Allen, Heine and Cardona, with r²SCAN's electrons and harmonic phonons from displaced atoms in a supercell", "program": "VASP 6.6.1, and our DFT code for the ground state and the response to a field"}, "notes": ["The remaining notes are on the crystal's structure and ground state.", "The gap in r²SCAN is typically 20 to 30% too narrow, by our tests."], "structure": {"cell": {"a": 3.855, "b": 3.982, "c": 10.274, "alpha": 89.59, "beta": 79.19, "gamma": 89.85}, "sites": [["Nb", "1a", 0, 0, 0], ["Nb", "1a", 0.3686, 0.1323, 0.2625], ["Mo", "1a", 0.2764, 0.1532, 0.6317], ["O", "1a", 0.1059, 0.0658, 0.8135], ["O", "1a", 0.238, 0.5828, 0.6315], ["O", "1a", 0.2877, 0.0742, 0.4492], ["O", "1a", 0.3681, 0.5784, 0.2603], ["O", "1a", 0.4761, 0.0607, 0.0486], ["O", "1a", 0.7226, 0.0939, 0.6315], ["O", "1a", 0.8936, 0.072, 0.2135], ["O", "1a", 0.9983, 0.5542, 0.0014]], "relaxed_in": "r²SCAN", "starting_structure": "a calculated one from the Alexandria database"}, "ground_state": {"method": "r²SCAN", "program": "our DFT code", "energy_above_hull_meV_per_atom": 14, "magnetic_order": "none"}, "notes_on_the_results": {"notes": ["In VASP's runs for the vibrations, its electrons didn't reach self-consistency within our tolerance and number of steps."]}, "run_times": {"this_calculation": ["Our DFT code, r²SCAN single point (11 atoms, 112 k-points): 14 s on 4 vCPUs (AMD EPYC).", "Our DFT code, r²SCAN DFPT permittivity and Born charges with their ground state (11 atoms, 112 k-points, further k-points of its own for the field's response): 19 s on 16 vCPUs (AMD EPYC).", "The learned potential PET-OMAD, relaxation, and quasi-harmonic phonons in supercells (11-atom unit cell): 2.4 min on 4 vCPUs (AMD EPYC).", "The learned potential PET-MAD, relaxation, and quasi-harmonic phonons in supercells (11-atom unit cell): 4.7 min on 4 vCPUs (AMD EPYC)."]}}